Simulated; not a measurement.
{"title": "Diffusion of Mn through NiSi₂, as an interstitial", "series": ["Guests in NiSi₂, between the sites", "Mn in silicides, between the sites"], "method": "Plane-wave PAW DFT in our DFT code, in a neutral periodic cell of the ideal crystal, of fixed size, at 0 K, with no zero-point energy or spin–orbit coupling. The learned potentials PET-MAD-S 1.6 and PET-OMat-S 1.0 proposed starting structures, and give none of the values. r²SCAN relaxed them with quicker settings: a 2×2×2 k-mesh, a smearing of 0.2 eV, coarser grids, larger cores for a host's late metals, and plane waves that fade out around 390 eV. r²SCAN's energies are single points at those structures, on a 5×5×5 mesh (interpolated from a coarser one) with that cutoff at 510 eV and a search for lower electronic and magnetic states, and are extrapolated from a smearing of 0.1 eV to none. PBEsol, RPBE and optB86b-vdW gave single points on the coarse mesh, with spin only where r²SCAN has moments and with those structures stretched to each one's own lattice, and take r²SCAN's correction for the mesh.", "search": "As the barrier was high, each potential led a search of its own. In the one that is kept, the potential found 33 forms and tried 118 paths between them. Over both, r²SCAN made 50 relaxations, screened the saddles that could matter by single points, and made 13 climbing-image elastic bands, from bent starts. No saddle's vibrations were calculated. The search lets the guest push out a host atom that stays near, but adds no other defect to the ideal crystal. This is diffusion through the perfect lattice, while in a real film grain boundaries are often much faster.", "definitions": "The migration barrier is the highest saddle of the lowest path found on which the guest can travel without end, over the defect's lowest form. The highest saddle over the guest's own element is the solution energy plus the barrier. The guest comes from face-centred cubic Mn (not the measured α phase), begun antiferromagnetic, whose atoms' moments, in μB, are 3.7 in r²SCAN, 0.8 in PBEsol, 2.1 in RPBE and 1.3 in optB86b-vdW. A relaxation volume is by how much the defect would swell a free crystal, and directions are on the conventional cell's three axes.", "known_errors": "Interstitials' barriers in compounds haven't been checked against measurements. In tests, a final mesh 1.6 times as dense moved 9 barriers by 0.01 eV on average (0.4% of their size, and 0.03 eV at most), and 21 vacancies' formation energies by 0.03 eV on average (1.4% of their size, and 0.13 eV at most). Cells of twice the size moved 14 barriers by 0.09 eV on average (3.0% of their size, and 0.39 eV at most), and 12 vacancies' formation energies by 0.07 eV on average (2.3% of their size, and 0.29 eV at most). VASP in our DFT code's place moved 7 barriers by 0.01 eV on average (0.3% of their size, and 0.02 eV at most), and 4 vacancies' formation energies by 0.01 eV on average (0.3% of their size, and 0.02 eV at most). The search can miss a lower path or form. Of 53 routes that a test searched again, twice as hard and with other potentials, 4 ended with a saddle or a resting form over 0.1 eV lower, and 2 with one that much higher, by up to 23% of the barrier. ", "host": {"name": "NiSi₂", "structure": "fluorite", "space_group": "Fm-3m (225)", "r²SCAN lattice constants, Å": [5.386, 5.386, 5.386], "r²SCAN bulk modulus, GPa": 161, "supercell": "192 sites, at least 15.23 Å from their images", "formation energy, eV per atom": {"r²SCAN": -0.35, "PBEsol": -0.45, "RPBE": -0.31, "optB86b-vdW": -0.33}, "r²SCAN mean Bader charges, e": {"Ni": -0.97, "Si": 0.49}, "r²SCAN chemical potentials, in eV from the pure elements'": {"Ni-rich (where Si vacancies cost nothing)": {"Ni": -0.71, "Si": -0.17}, "Si-rich": {"Ni": -1.05, "Si": 0.0}}}, "values": {"migration barrier, eV": {"r²SCAN": 3.68, "PBEsol": 3.86, "RPBE": 3.31, "optB86b-vdW": 3.57}, "solution energy, eV": {"r²SCAN": 0.42, "PBEsol": -0.02, "RPBE": 0.21, "optB86b-vdW": 0.18}, "highest saddle over the guest's own element, eV": {"r²SCAN": 4.09, "PBEsol": 3.84, "RPBE": 3.52, "optB86b-vdW": 3.76}, "directions": "That barrier is for travel in all three dimensions.", "agreement": "r²SCAN, PBEsol, RPBE and optB86b-vdW put the migration barrier from 3.31 to 3.86 eV, a spread of 15% of r²SCAN's value."}, "rates": {"about": "Each is log₁₀ of a rate in s⁻¹, as ν exp(−E/kT) with that functional's energy. ν is 5.9 THz, the frequency in a sine-shaped well of the limiting hop's r²SCAN height, length and mass. That leaves out the entropy and the number of equivalent hops, which can add two or more decades, and an error of 0.1 eV is 0.75 decades at 400 °C.", "one interstitial's passages over the highest saddle": {"100 °C": {"r²SCAN": -36.9, "PBEsol": -39.4, "RPBE": -31.9, "optB86b-vdW": -35.5}, "400 °C": {"r²SCAN": -14.7, "PBEsol": -16.1, "RPBE": -12.0, "optB86b-vdW": -14.0}, "800 °C": {"r²SCAN": -4.5, "PBEsol": -5.4, "RPBE": -2.8, "optB86b-vdW": -4.0}}}, "the lowest form, in r²SCAN": {"form": "The guest lies off the sites, 2.33 Å from the nearest.", "guest's nearest atoms' distances, Å": {"Si": [2.41, 2.41, 2.41, 2.41, 2.41, 2.41, 2.41, 2.41], "Ni": [2.74, 2.74, 2.74, 2.74, 2.74, 2.74]}, "guest's Bader charge, e": 0.24, "guest's Bader volume, Å³": 9.6, "guest's moment, μB": 1.63, "relaxation volume, Å³": 5.2, "atoms around the guest (x y z from it, Å)": "Si 1.39 -1.39 -1.39; Si -1.39 -1.39 -1.39; Si 1.39 -1.39 1.39; Si -1.39 -1.39 1.39; Si 1.39 1.39 -1.39; Si -1.39 1.39 -1.39; Si 1.39 1.39 1.39; Si -1.39 1.39 1.39; Ni 0.00 -2.74 0.00; Ni 2.74 0.00 0.00; Ni 0.00 0.00 -2.74; Ni 0.00 0.00 2.74; Ni -2.74 0.00 0.00; Ni 0.00 2.74 0.00"}, "the highest saddle, in r²SCAN": {"on a hop in which": "the guest moves 2.36 Å, an atom of Si moves 2.28 Å and an atom of Si moves 1.39 Å", "guest's nearest atoms' distances, Å": {"Si": [2.22, 2.33, 2.33, 2.41], "Ni": [2.38, 2.46, 2.46]}, "guest's Bader charge, e": 0.3, "guest's Bader volume, Å³": 11.6, "guest's moment, μB": 2.75, "relaxation volume, Å³": 15.7, "atoms around the guest (x y z from it, Å)": "Si -1.55 1.54 0.41; Si 2.18 0.62 -0.54; Si -0.62 -2.18 -0.54; Ni 0.89 -0.90 -2.01; Si -0.51 0.51 2.30; Ni 0.88 2.10 0.92; Ni -2.10 -0.89 0.92; Si 2.13 -2.13 -0.51; Si 2.15 0.59 2.21; Si -0.60 -2.15 2.20; Si -0.55 0.54 -3.09; Ni -1.95 1.95 -1.83; Si -0.46 3.41 -0.54; Si -3.42 0.46 -0.55"}, "path": {"about": "Energies here are r²SCAN's with the quicker settings, over form A, which is the lowest with the final ones. These hops can be repeated without end, and each round advances the guest by 2.69 Å along [1 0 0] on average.", "forms": {"A": {"energy, eV": 0.0, "form": "The guest lies off the sites, 2.33 Å from the nearest."}, "B": {"energy, eV": 2.83, "form": "The guest is on a site of Si, 0.05 Å from its centre. Empty or shared site: Si (2.7 Å from the guest). An atom of Si (2.3 Å from the guest) lies off the sites, 2.21 Å from an atom of Si. An atom of Si (2.3 Å from the guest) lies off the sites, 2.21 Å from an atom of Si."}}, "hops": [{"from": "A", "to": "B", "in which": "the guest moves 2.36 Å, an atom of Si moves 2.28 Å and an atom of Si moves 1.39 Å", "top, eV": 3.64}, {"from": "B", "to": "A", "in which": "the guest moves 2.36 Å, an atom of Si moves 2.28 Å and an atom of Si moves 1.39 Å", "top, eV": 3.64}]}, "run_times": ["r²SCAN relaxation of the perfect supercell, in our DFT code (192 atoms): 103 s on 16 vCPUs (AMD EPYC).", "r²SCAN single points at the full cutoff, on the fine mesh with a search for lower electronic states, and on the coarse mesh, in our DFT code, 3 runs (192 to 193 atoms): 57 to 70 s each on one H100.", "single points in PBEsol, RPBE, optB86b-vdW, in our DFT code, 2 runs (192 to 193 atoms): 13 to 91 s each on one H100.", "relaxations of a reference crystal or molecule in each functional, in our DFT code, 8 runs (1 to 8 atoms): 6 to 33 s each on 8 vCPUs (AMD EPYC).", "a search for forms and paths with the learned potential PET-MAD-S 1.6, which only proposes structures, 2 runs (193 atoms): 6,215 to 11,703 s each on 16 vCPUs (AMD EPYC, Intel Xeon).", "a stretch of the search for the lowest path, which is many r²SCAN relaxations and elastic bands, in our DFT code, 2 runs (193 atoms): 581 to 1,071 s each on one H100.", "a search for forms and paths with the learned potential PET-OMat-S 1.0, which only proposes structures (193 atoms): 2,288 s on 8 vCPUs (Intel Xeon)."]}